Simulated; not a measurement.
{"formula": "Al8SbAs7", "space_group": "F-43m", "property": "point defect", "of": {"defect": "Mg on Al's site", "site": ["Al", "16e", 0.13, 0.13, 0.13]}, "method": {"name": "r²SCAN supercell at one k-point, searched from several starting structures in PBEsol, corrected for its size, and set against HSE06's band edges, with the energies of the states that are stable or nearly so from a larger supercell of 128 atoms", "program": "VASP 6.6.1, with our DFT code for the band edges and the permittivity, and pydefect 0.10.1 for the correction", "known_error": "Twenty-four acceptors' levels were 0.26 eV from measured ones on average, and mostly too deep, and localised holes were up to 0.8 eV too deep; formation energies were 0.5 eV off for Schottky and Frenkel pairs, nearly all in halides, and a like calculation of neutral oxygen vacancies was 0.8 eV off; those tests had no larger supercell, with which 21 acceptors' error fell from 0.22 to 0.16 eV."}, "notes": ["The remaining notes are on the crystal's structure and ground state.", "The gap in r²SCAN is typically 20 to 30% too narrow, by our tests.", "With spin–orbit coupling a gap in r²SCAN is usually too narrow, so it needn't be nearer the real one than the gap without."], "caution": "Some of these results are doubtful; see the notes after them.", "structure": {"cell": {"a": 11.485}, "sites": [["Al", "16e", 0.13, 0.13, 0.13], ["Al", "16e", 0.6246, 0.6246, 0.6246], ["Sb", "4a", 0, 0, 0], ["As", "4b", 0.5, 0.5, 0.5], ["As", "24g", 0.5004, 0.25, 0.25]], "relaxed_in": "r²SCAN", "starting_structure": "an ordered model of a disordered alloy, made by putting other elements into a structure from the Materials Project or the Crystallography Open Database and relaxing it with the learned potential PET-OMat"}, "values": {"host_band_gap_eV": 1.65, "stable_charges": [0, -1], "further_charges_may_be_stable": true, "transition_levels": [{"charges": "0/-1", "above_valence_band_eV": 0.46, "below_conduction_band_eV": 1.19}], "formation_energy_with_fermi_level_at_valence_band_top_eV": {"0": 1.18, "-1": 1.64}, "formation_energy_with_fermi_level_in_mid_gap_eV": 0.81, "growth_for_these_energies": {"favours_the_defect": "most", "chemical_potentials_from_elements_at_0_K_eV": {"Mg": -0.86, "Al": -0.54}, "in_equilibrium_with": ["the phases into which the crystal would decompose, in its place", "elemental Sb", "solid AlAs from the Materials Project", "solid Mg₃Sb₂ from the Materials Project"]}, "unpaired_electrons": {"0": 1, "-1": 0}}, "ground_state": {"method": "r²SCAN", "program": "our DFT code", "energy_above_hull_meV_per_atom": 20, "magnetic_order": "none"}, "notes_on_the_results": {"notes": ["Charges from +1 to −1 were calculated, in a supercell of 64 atoms whose images lie 11.5 Å apart. There, at one mean-value k-point, away from Γ, VASP relaxed 16 defect structures with PBEsol, and then, with r²SCAN, the best at each charge that the defect held. A relaxation stops, often at its first step in the second functional, once it is predicted to gain under 4 meV more in the first or 8 meV in the second, and that gain is counted. One that runs out of steps may have up to 50 meV left. The size correction (after Kumagai and Oba) uses a static permittivity of 10.5. Each of two sites of Al had its own search through the charges. The numbers here are for the site Al1, on which the defect costs least in r²SCAN, to within 0.05 eV, at a charge of 0.", "Aligned by the mean electrostatic potential, HSE06's valence-band top lies 0.23 eV below r²SCAN's, and its conduction-band bottom 0.05 eV above r²SCAN's, whose gap is 1.37 eV with the supercell's settings. These values leave out spin–orbit coupling, which narrows the ground state's gap by 0.12 eV. Unless it is said below, a deep level stays put while those edges move, so its depth changes by that edge's shift.", "With r²SCAN, VASP also relaxed the states that are stable or nearly so in a larger supercell, of 128 atoms whose images lie 16.2 Å apart, and corrected them likewise. That changed their energies by +0.15 eV at 0, +0.03 eV at 0 with the hole trapped and +0.03 eV at −1. The results include those changes, while the structures, the relaxation that follows a capture and any other state's energy are the first cell's. Counting from the valence-band top, the first cell alone gave (0/−1) at 0.46 eV.", "At the level (0/−1) the hole is localised on a single Sb (one with 3 Al and 1 Mg neighbours), though it is at the point of spreading. Its energy is taken from the orbital that it empties, in the distorted cell with that orbital filled, since r²SCAN would spread it out, and moves with the valence-band top from r²SCAN to HSE06. It isn't known whether the defect can turn positive, since no starting structure put a second hole into the first one's distortion.", "At a charge of −1, it has 3 As at 2.54 Å and 1 Sb at 2.67 Å, where Al had 3 As at 2.46 Å and 1 Sb at 2.59 Å. At a charge of 0 the defect has the localised hole. 41% of its orbital is on one Sb, with 29% in all on four As nearby. The Sb's 3 bonds to Al, of 2.57 Å, lengthen by 0.05 Å, and its bond to Mg, of 2.67 Å, lengthens by 0.23 Å. The Sb moves 0.22 Å relative to those neighbours.", "These energies put the crystal 20 meV per atom above its competing phases of other formulas, which is within the functional's error, so it is taken as level with them, which narrows the chemical potentials' range or fixes them.", "The following capture's numbers are only for information, and aren't settled, since the carrier is loosely trapped, and in GaN such a one's emission came out 0.8 eV too low. At a charge of 0 the defect can capture an electron from the conduction-band bottom, which frees 1.20 eV. The atoms then move, by 2.8 amu^½ Å in mass-weighted distance, and give 0.44 eV to phonons, so the emission peaks at 0.76 eV. Of that relaxation, 0.03 eV is the correction for the cell's size, mostly for the ions' polarisation beyond it. The motion and its forces are only those within the cell. By the forces that set off that motion, the phonons' mean energy is 34 meV, and so the Huang–Rhys factor is 13. That makes the band 0.29 eV wide at half its height in the cold, and 0.38 eV at 300 K. The two states' parabolas cross 0.32 eV up, which is the classical barrier to capture without light. Any error in HSE06's gap passes into these energies.", "The levels on the other site are only for information, and are from r²SCAN's energies in the first supercell, counted from HSE06's valence-band top. On Al2 it costs 0.36 eV less in mid-gap, and has (0/−1) shallow, about 0.079 eV from the valence-band top by a hydrogen-like model.", "With the Fermi level less than 0.01 eV below the conduction-band bottom its energy is below zero, so it would form until it had pushed the Fermi level back.", "In GaN, two holes that spread as far over their neighbours as this one still came out about 0.2 eV too deep in the larger supercell. Only the nearest neighbours are listed, so longer bonds may be left out. An element's sites are numbered in the order in which the structure lists them."]}, "run_times": {"this_property": ["Our DFT code, r²SCAN single point (16 atoms, 3×3×3 k-mesh): 7 s on 4 vCPUs (AMD EPYC).", "Our DFT code, HSE06 single point (16 atoms, 4×4×4 k-mesh): 30 s on 16 vCPUs (AMD EPYC).", "Our DFT code, r²SCAN single point with band energies (16 atoms, 4×4×4 k-mesh, bands at 4 k-points): 11 s on 4 vCPUs (AMD EPYC).", "Our DFT code, r²SCAN DFPT Γ-point phonons, permittivity and Born charges with their ground state (16 atoms, 4×4×4 k-mesh, 4×4×4 k-mesh for the density and further k-points of its own for the field's response): 36 s on 16 vCPUs (AMD EPYC).", "pydefect, finite-size charge corrections, 22 runs: 2 s each on 4 vCPUs (Intel Xeon), summing to 44 s.", "Its runs, timed or not, include those on the perfect crystal, and any on an element, but not those behind its hull of competing phases."]}}